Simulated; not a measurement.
{"formula": "ScMo6S8", "space_group": "P1", "property": "relaxed structure and formation energy", "method": {"name": "r²SCAN", "program": "dft", "known_error": "On compounds other than oxides and halides in our tests, it missed measured formation enthalpies by 0.06 eV per atom and volumes by 1.6% on average. Its competing phases and elements may have used any of our builds. Put on one zero, their energies agreed within 0.13 meV per atom in nine of ten, but about one magnetic run in fifty ended in another state."}, "notes": ["A learned potential took the relaxation's first steps, and DFT finished it. No distortion of lower symmetry was looked for, except any that an order of spins or orbitals brings, so the crystal may be unstable against one.", "The hull is built from a list of measured and predicted phases of these elements, in the same method. Most of those were relaxed by a learned potential and then loosely by DFT, which in a few left the potential's cell as it was.", "In our tests the cohesive energies of 22 transition metals missed by 0.4 eV per atom on average, and a compound carries its elements' errors in proportion.", "The states at the Fermi level are averaged over about 0.1 eV.", "A label such as Mo1 counts that element's sites, in the structure's order."], "caution": "Some of these results are doubtful; see the notes after them.", "values": {"formation_energy_eV_per_atom": -1.016, "energy_above_hull_meV_per_atom": 0, "cohesive_energy_eV_per_atom": 5.11, "band_gap_eV": 0.0, "states_at_fermi_level_per_eV_per_atom": 0.51, "unenhanced_sommerfeld_coefficient_mJ_per_K2_per_mol_of_atoms": 1.21, "density_g_per_cm3": 5.24, "volume_Å3_per_atom": 18.51, "magnetic_order": "none", "dimensions_of_bonding": 3, "is_polar": true, "nearest_neighbours_Å": {"Mo–S": 2.39, "Sc–S": 2.46}, "neighbours": {"Sc": "6 S (5 at 2.46 to 2.70 and 1 at 3.45 Å) and 1 Mo at 3.35 Å [2 more S at 3.94 to 4.05 Å]", "Mo1, Mo3, Mo4 and Mo6": "5 S at 2.39 to 2.62 Å and 5 Mo (4 at 2.63 to 2.71 and 1 at 3.24 to 3.36 Å)", "Mo2": "5 S at 2.42 to 2.51 Å and 4 Mo at 2.63 to 2.71 Å", "Mo5": "5 S at 2.44 to 2.51 Å, 4 Mo (2 at 2.64, 1 at 2.65 and 1 at 2.69 Å) and 1 Sc at 3.35 Å", "S1 and S6": "4 Mo at 2.43 to 2.62 Å and 1 Sc at 2.64 to 2.70 Å", "S2 and S4": "4 Mo at 2.39 to 2.52 Å", "S3 and S8": "3 Mo at 2.42 to 2.48 Å and 1 Sc at 2.50 to 2.56 Å", "S5": "4 Mo at 2.45 to 2.56 Å and 1 Sc at 3.45 Å", "S7": "4 Mo (1 at 2.40, 1 at 2.46 and 2 at 2.51 Å) and 1 Sc at 2.46 Å"}, "lowest_mixture_of_other_formulas": [{"formula": "MoS2", "space_group": "P6_3/mmc", "share_of_atoms": 0.65, "formation_energy_eV_per_atom": -0.977, "structure_is_from": "the Materials Project"}, {"formula": "Mo", "share_of_atoms": 0.183}, {"formula": "Sc2S3", "space_group": "Fddd", "share_of_atoms": 0.167, "formation_energy_eV_per_atom": -2.197, "structure_is_from": "the Materials Project"}], "energy_above_that_mixture_meV_per_atom": -14}, "measured": ["Measured on ScMo6S8 (Chevrel phase, R-3): band gap 0 eV (a metal, no gap)."], "structure": {"cell": {"a": 6.52, "b": 6.529, "c": 6.601, "alpha": 90.72, "beta": 96.55, "gamma": 95.71}, "sites": [["Sc", "1a", 0, 0, 0], ["Mo", "1a", 0.3768, 0.5394, 0.3105], ["Mo", "1a", 0.5535, 0.2193, 0.4597], ["Mo", "1a", 0.6063, 0.5797, 0.6779], ["Mo", "1a", 0.6907, 0.4073, 0.1355], ["Mo", "1a", 0.7394, 0.7634, 0.3541], ["Mo", "1a", 0.9227, 0.4473, 0.5042], ["S", "1a", 0.0153, 0.63, 0.1763], ["S", "1a", 0.2847, 0.3625, 0.6252], ["S", "1a", 0.3479, 0.2053, 0.1214], ["S", "1a", 0.4328, 0.8517, 0.5176], ["S", "1a", 0.5279, 0.7176, 0.0229], ["S", "1a", 0.7789, 0.2582, 0.7881], ["S", "1a", 0.8701, 0.1319, 0.3066], ["S", "1a", 0.9526, 0.7774, 0.6832]], "relaxed_in": "r²SCAN", "before_relaxation": {"source": "a guess, made by putting other elements into another crystal's structure, and relaxing or resizing it with learned potentials", "space_group": "P1", "cell": {"a": 6.51, "b": 6.535, "c": 6.575, "alpha": 90.29, "beta": 95.26, "gamma": 95.82}, "sites": [["Sc", "1a", 0, 0, 0], ["Mo", "1a", 0.3609, 0.5343, 0.3235], ["Mo", "1a", 0.5344, 0.2144, 0.4729], ["Mo", "1a", 0.5863, 0.5733, 0.6893], ["Mo", "1a", 0.676, 0.4058, 0.1511], ["Mo", "1a", 0.7205, 0.7561, 0.367], ["Mo", "1a", 0.9027, 0.4415, 0.5146], ["S", "1a", 0.0027, 0.63, 0.1836], ["S", "1a", 0.2628, 0.3537, 0.6463], ["S", "1a", 0.3357, 0.2016, 0.1363], ["S", "1a", 0.4095, 0.8457, 0.5296], ["S", "1a", 0.5154, 0.7197, 0.0356], ["S", "1a", 0.756, 0.246, 0.8008], ["S", "1a", 0.8592, 0.1276, 0.3134], ["S", "1a", 0.9349, 0.7701, 0.6922]]}}, "notes_on_the_results": {"notes": ["Through its 6 S, Sc shares a face with 1 Mo, edges with 3 Mo, and corners with 13 Mo. Through its 5 S, each Mo shares a face with 0 to 1 Sc, edges with 0 to 2 Sc and 5 Mo, and corners with 1 to 4 Sc and 4 Mo (Mo–S–Mo 128 to 138°).", "The formation energy is relative to hcp Sc (ferromagnetic in r²SCAN, unlike the real metal; the moments lower that metal by about 40 meV per Sc atom), bcc Mo and orthorhombic S₈.", "Learned potentials relaxed some other structures of this formula and put them higher, and DFT didn't calculate them, so one may still be lower.", "No lower state came from starting with parallel or opposed spins.", "Its Fermi level lies about 0.2 eV below a gap of about 0.9 eV, with 1 hole between them for every 15 atoms."]}, "run_times": {"relaxation_and_ground_state": ["The learned potential PET-MAD, first guess at the structure, which DFT may not use (15 atoms): 24 s on 4 vCPUs (AMD EPYC).", "r²SCAN single point, 11 runs: from 10 s (15 atoms, 128 k-points, light settings) to 76 s (30 atoms, 64 k-points, spin-polarised, light settings) on 16 vCPUs, summing to 6.3 min.", "r²SCAN relaxation (15 atoms, 150 k-points, 6 steps): 31 s on 16 vCPUs (AMD EPYC).", "r²SCAN single point with band energies (15 atoms, 168 k-points, bands at 441 k-points): 40 s on 16 vCPUs (AMD EPYC).", "Together these used 2.0 vCPU-hours."]}}